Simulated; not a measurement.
{"formula": "PbMnPaO6", "space_group": "C2", "property": "band gap", "method": {"name": "HSE06, without phonons or spin–orbit coupling, but for the values that name the coupling", "program": "dft", "known_error": "In our tests on 44 magnetic insulators of 3d metals, HSE06 missed the measured gap, mostly an edge of absorption, by 0.7 eV on average, and was usually too wide."}, "notes": ["Whether the gap is direct is judged in the zone of the magnetic cell, which is twice as large as the crystal's primitive cell and folds its bands.", "Excitations within a partly filled d shell can absorb light far below this gap.", "That is with the moments along c, and is only an estimate, since a magnet's band edges may be other states in the two methods.", "The remaining notes are on the crystal's structure and ground state.", "Few compounds of Pa have been made, so a missing competing phase is likelier than usual.", "r²SCAN can choose the wrong magnetic order, or give one to a crystal that really has none."], "caution": "The crystal's structure or ground state is in some doubt; see the notes after the results.", "structure": {"cell": {"a": 5.454, "b": 8.986, "c": 4.833, "beta": 91.78}, "sites": [["Pb", "2a", 0, 0, 0], ["Mn", "2a", 0, 0.6612, 0], ["Pa", "2b", 0, 0.3335, 0.5], ["O", "4c", 0.1517, 0.5079, 0.2251], ["O", "4c", 0.1566, 0.8151, 0.228], ["O", "4c", 0.1654, 0.1676, 0.2552]], "relaxed_in": "r²SCAN", "starting_structure": "a calculated one from the Alexandria database"}, "values": {"band_gap_eV": 2.78, "gap_type": "indirect", "least_direct_gap_eV": 2.86, "band_gap_with_spin_orbit_eV": 2.77}, "ground_state": {"method": "r²SCAN", "program": "dft", "energy_above_hull_meV_per_atom": 180, "band_gap_eV": 1.18, "band_gap_with_spin_orbit_eV": 1.17, "magnetic_order": "antiferromagnetic"}, "notes_on_the_results": {"notes": ["The gap with spin–orbit coupling is HSE06's, less the 0.01 eV that the coupling takes from the gap in r²SCAN on this structure.", "The remaining notes are on the crystal's structure and ground state.", "The crystal's relaxation began in space group P312 with 9 atoms in the primitive cell, and didn't keep that symmetry.", "Against the structure on which the magnetic orders were first compared, the lowest one's relaxation strains the crystal by up to 3.5% and shifts atoms by up to 0.14 Å."]}, "run_times": {"this_property": ["HSE06 single point with band energies (18 atoms, 36 k-points, bands at 5 k-points, spin-polarised): 6.2 min on 16 vCPUs (Intel Xeon)."]}}